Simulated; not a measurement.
{"formula": "Li2BaGeSe3S", "space_group": "Cm", "property": "refractive index and optical absorption", "method": {"name": "r²SCAN+rVV10 by independent particles, moved to HSE06's gap, without excitons, local fields, phonons or spin–orbit coupling", "program": "dft", "known_error": "In our tests on 54 crystals with direct gaps over 1.2 eV, it missed the refractive index measured below the gap by 3% on average, while Abbe numbers were about a quarter too high, and absorption near the edge was often only half the measured."}, "notes": ["The onsets share the error of HSE06's gap. In our tests on 150 semiconductors to which it gave 1 to 4 eV, HSE06 missed the measured gap by 0.3 eV on average, and was up to about 1 eV too narrow in ionic ones.", "Coordinates of k are in the reciprocal axes of the conventional cell.", "The remaining notes are on the crystal's structure and ground state.", "The gap in r²SCAN+rVV10 is typically 20 to 30% too narrow, by our tests."], "values": {"refractive_index_at_long_wavelengths": 2.28, "electronic_permittivity": 5.18, "refractive_index_at_589_nm": 2.39, "refractive_index_at_589_nm_by_polarisation": {"at 11° from c": 2.36, "at 52° from a": 2.39, "along b": 2.42}, "birefringence_at_long_wavelengths": 0.046, "birefringence_at_589_nm": 0.061, "abbe_number": null, "onset_of_direct_absorption_at_1_per_μm_eV": 3.54, "onset_above_band_gap_eV": 1.09, "onset_of_direct_absorption_at_10_per_μm_eV": 3.96, "direct_absorption_at_589_nm_per_μm": 0, "efficiency_of_an_ideal_solar_cell_0.5_μm_thick_by_direct_absorption_percent": 1.7}, "structure": {"cell": {"a": 8.273, "b": 9.832, "c": 6.332, "beta": 130.17}, "sites": [["Li", "4b", 0, 0.2415, 0], ["Ba", "2a", 0.4876, 0, 0.4935], ["Ge", "2a", 0.9943, 0, 0.5149], ["Se", "2a", 0.6359, 0, 0.1134], ["Se", "4b", 0.1551, 0.1955, 0.5073], ["S", "2a", 0.0215, 0, 0.8876]], "relaxed_in": "r²SCAN+rVV10", "starting_structure": "a calculated one from the Open Quantum Materials Database"}, "ground_state": {"method": "r²SCAN+rVV10", "program": "dft", "energy_above_hull_meV_per_atom": 4, "magnetic_order": "none"}, "notes_on_the_results": {"notes": ["Every transition is moved up by 0.59 eV, which makes the least direct gap 2.45 eV, as in HSE06. That is also its band gap.", "The transition across r²SCAN+rVV10's least direct gap, at the zone-boundary point k = (1, 0, −0.5), is forbidden or nearly so: its Kane energy 2|p|²/m is under 0.01 eV. The first transition at that point whose mean Kane energy is 1 eV or more lies 2.37 eV higher.", "Direct absorption that is under 1 per μm, but can still matter in a thick piece, begins at the least direct gap of 2.45 eV.", "Some polarisation reaches 1 per μm at 3.44 eV, and at 3.66 eV all of them do, a spread of 0.22 eV. The first polarisation lies along b and the last at 14° from a, 90° apart.", "Up to 9 eV, the mean ε₂, smoothed by 0.1 eV, has peaks of 5.2 at 4.3 eV and 11 at 6.5 eV.", "The mean index rises by 0.0953 from 656 to 486 nm, for an Abbe number of 14.6, which doesn't count, since the crystal absorbs at or near those wavelengths.", "Sunlight (AM1.5G) offers 6.9 mA/cm² above the band gap of 2.45 eV, of which a film 500 nm thick on a mirror, with no reflection at its front, absorbs 0.9. With only the radiative loss of a perfect absorber with that gap, a film's efficiency would be 1.7%."]}, "run_times": {"this_property": ["HSE06 single point with band energies (8 atoms, 60 k-points, bands at 3 k-points): 24 s on 16 vCPUs (Intel Xeon).", "r²SCAN+rVV10 single point with independent-particle optics (8 atoms, 90 k-points, 84 bands, k·p interpolation between the k-points): 47 s on 4 vCPUs (Intel Xeon).", "r²SCAN+rVV10 single point with independent-particle optics (8 atoms, 90 k-points, 1 k-point for the optics, 20 empty bands): 34 s on 4 vCPUs (Intel Xeon).", "Together these used 12 vCPU-minutes."]}}